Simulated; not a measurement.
{"about": "The threshold displacement energy is the least kinetic energy that one atom of a crystal has to be given for a defect to be left behind. It decides which ions and electrons damage the crystal in plasma etching, ion implantation and electron microscopy, and it depends strongly on the direction of the kick.", "case": "Ga, bonded to 4 N, in GaN (wurtzite structure), kicked in one direction (random direction 6, along [−0.51 0.89 −0.38 −1], 42° from pointing at a bonded neighbour)", "series": ["Displacing Ga, bonded to 4 N, in GaN (wurtzite structure), as the kick's direction (indexed in hexagonal axes) changes", "Displacing an atom A, bonded to 4 X, in crystals AX of the wurtzite structure, with the kick's direction fixed (random direction 6, along [−0.51 0.89 −0.38 −1], 42° from pointing at a bonded neighbour), as the crystal changes"], "method": "Born–Oppenheimer molecular dynamics in r²SCAN, in VASP (plane waves to 400 eV, the PAW files Ga_d_GW, N_GW_new, the Γ point alone, no spin, and Gaussian smearing of 0.1 eV), in a cell of 192 atoms at the lattice constants of r²SCAN. One atom of the relaxed crystal is given the kick, and our own velocity Verlet integrator moves the atoms on VASP's forces. Friction on the half of the atoms that lie farthest from the kick stands in for the rest of the crystal. A trajectory ends once every atom is back on a site of its own element, though not necessarily its first one, or once the damage has stopped changing. What is left is then relaxed, and counts as damage if an atom is still out of place and the cell lies over 0.5 eV above the perfect one. The kick is raised in strides of 20%, or more while no atom gets far, and the first stride that leaves damage is halved. Where an atom first went over 1.8 bonds and came back, at under two thirds of the threshold, the kicks 9.5% on either side are tried too.", "limits": "The nuclei are classical and start at rest, with no thermal or zero-point motion, which would blur the threshold. The electrons stay in their lowest state without spin, so excited states and doping play no part. The cell as a whole is neutral, though a vacancy and an interstitial in it can take opposite charges. Damage counts as lasting if it's still there at the end, however small the barrier to its healing, so much of it may not survive at room temperature. A stronger kick doesn't always leave more damage, and a narrow window of damage can be missed between the kicks that were tried, or below them.", "tests_of_the_method": "The cell's size, the friction and the rules for ending a trajectory were tested without DFT, on 180 thresholds in eight classical models of Si, diamond, SiC, GaN, CdTe, quartz and MgO, against longer runs in cells of about 4,000 atoms with no friction, and with the damage relaxed in both. Of the thresholds for any damage, 60% were the same and 86% within 20%, but 8% differed by over a factor of 1.5, and those for a vacancy and an interstitial did about as well. In the same models a search in steps of 9.5% found a lower window of damage in a tenth of the cases, a median 30% lower. The PAW files' errors at short range are from two free atoms' energy in r²SCAN, in VASP at 400 eV, less that with all electrons, in PySCF. Of 24 relaxed vacancy–interstitial pairs that were drawn at random (in Al2O3, AlN, GaAs, Ge, MgO, Si3N4, SiC, SiGe, SiO2), and run for 0.5 ps at about 250 K, 24 lasted. ", "lab_check": "In tetrahedral semiconductors this method passed its check against measurements. It sets r²SCAN's least threshold for a vacancy and an interstitial, over 10 to 16 directions, against one study's least threshold for each atom, as measured by irradiation with electrons: Si in Si, 10.4 against 12.9 eV (−19%, Loferski and Rappaport, Phys. Rev. 111, 432 (1958)); Ge in Ge, 9.52 against 14.5 eV (−34%, Loferski and Rappaport, Phys. Rev. 111, 432 (1958)); C in diamond, 31.1 against 35 eV (−11%, Phys. Rev. B 14, 3690 (1976)); C in SiC (3C), 18 against 21 eV (−14%, Limoge, C. R. Physique 9, 370 (2008)); As in GaAs, 10.4 against 10 eV (+4%, Barry et al., IEEE Trans. Nucl. Sci. 37, 1726 (1990)); P in InP, 10.4 against 8 eV (+30%, Massarani and Bourgoin, Phys. Rev. B 34, 2470 (1986)); Ga in GaN, 23.7 against 19 eV (+25%, IEEE Trans. Nucl. Sci. (2002)). The median error is 19%, against a pass mark of 25%. Of the 13 pairs whose measured values differ by a factor of 1.5 or more, 11 are in the right order, against a mark of 80%, and the error in their log ratios is 32% of those ratios' size, against a mark of 50%. Our rule for an empty site was changed after InP's first results had been seen. That is 7 of the 14 atoms that were planned, and the rest were left out for their cost and their little use in chips. Indium in InP wasn't among them, as its two measurements disagree (3 to 4 eV, and 6.7), but our 10.4 eV is at least 55% over both, and with 6.7 the pairs' order would just miss its mark. Our damage may be among any element and has to last only a picosecond or less, whereas a measurement is put down to one element, and sees only defects that last far longer.", "crystal_in_r²SCAN": {"name": "GaN (wurtzite structure)", "axes_in_which_directions_are_indexed_Å": {"a": [3.188, 0.0, 0.0], "b": [-1.594, 2.761, 0.0], "c": [0.0, 0.0, 5.192]}, "volume_per_atom_Å³": 11.42, "masses_Da": {"Ga": 69.72, "N": 14.01}, "shortest_distance_between_the_supercell's_images_Å": 14.1, "the_struck_atom's_bonds_Å": {"N": [1.95, 1.95, 1.95, 1.96]}, "the_struck_atom's_Bader_charge": 1.6, "mean_Bader_charges": {"Ga": 1.6, "N": -1.6}}, "direction": {"name": "random direction 6, along [−0.51 0.89 −0.38 −1], 42° from pointing at a bonded neighbour", "unit_vector": [-0.36, 0.523, -0.773], "atoms_near_its_line": [{"element": "N", "ahead_Å": 0.59, "aside_Å": 1.86}, {"element": "N", "ahead_Å": 1.46, "aside_Å": 1.3}, {"element": "Ga", "ahead_Å": 2.97, "aside_Å": 1.15}, {"element": "Ga", "ahead_Å": 4.12, "aside_Å": 1.83}, {"element": "N", "ahead_Å": 4.52, "aside_Å": 0.48}]}, "threshold_displacement_energy_in_r²SCAN": {"for_any_lasting_damage": {"eV": 37.4, "between_eV": [35.7, 39.1]}, "for_a_vacancy_and_an_interstitial": {"eV": 37.4, "between_eV": [35.7, 39.1]}, "about": "Each is the middle of the two kicks that it lies between. The second needs an empty site: one that is left over when as many sites as possible are each given an atom of their own, within 0.8 of their shortest bond, or 0.65 for an atom of another element that has a nearer site. The second is usually sought up to three times the first, or 153 eV. The first also counts switched bonds and swapped atoms, if they cost over 0.5 eV. Either counts damage among any of the crystal's elements, and not only the struck one."}, "kicks_tried_in_r²SCAN": [{"kick_eV": 11.9, "outcome": "no damage: the crystal healed", "farthest_move_of_the_struck_atom_Å": 1.77, "most_kinetic_energy_of_another_atom_eV": 1.7, "fs": 157, "steps": 49, "drift_in_energy_as_percent_of_the_kick": 0.7}, {"kick_eV": 14.3, "outcome": "no damage: the crystal healed", "farthest_move_of_the_struck_atom_Å": 2.04, "most_kinetic_energy_of_another_atom_eV": 2.3, "fs": 177, "steps": 56, "drift_in_energy_as_percent_of_the_kick": 1.1}, {"kick_eV": 17.2, "outcome": "no damage: the crystal healed", "farthest_move_of_the_struck_atom_Å": 2.38, "most_kinetic_energy_of_another_atom_eV": 2.8, "fs": 227, "steps": 76, "drift_in_energy_as_percent_of_the_kick": 1.1}, {"kick_eV": 20.6, "outcome": "no damage: the crystal healed", "farthest_move_of_the_struck_atom_Å": 2.71, "most_kinetic_energy_of_another_atom_eV": 3.4, "fs": 240, "steps": 86, "drift_in_energy_as_percent_of_the_kick": 0.7}, {"kick_eV": 24.8, "outcome": "no damage: the crystal healed", "farthest_move_of_the_struck_atom_Å": 3.01, "most_kinetic_energy_of_another_atom_eV": 4.0, "fs": 261, "steps": 94, "drift_in_energy_as_percent_of_the_kick": 0.8}, {"kick_eV": 29.7, "outcome": "no damage: the crystal healed", "farthest_move_of_the_struck_atom_Å": 3.26, "most_kinetic_energy_of_another_atom_eV": 4.7, "fs": 292, "steps": 109, "drift_in_energy_as_percent_of_the_kick": 0.1}, {"kick_eV": 32.6, "outcome": "no damage: the crystal healed", "farthest_move_of_the_struck_atom_Å": 3.41, "most_kinetic_energy_of_another_atom_eV": 5.1, "fs": 322, "steps": 124, "drift_in_energy_as_percent_of_the_kick": -0.3}, {"kick_eV": 35.7, "outcome": "no damage: the crystal healed", "farthest_move_of_the_struck_atom_Å": 3.69, "most_kinetic_energy_of_another_atom_eV": 5.6, "fs": 411, "steps": 161, "drift_in_energy_as_percent_of_the_kick": 0.4}, {"kick_eV": 39.1, "outcome": "damage (empty sites: 1 Ga; atoms between sites or sharing one: 1 Ga)", "farthest_move_of_the_struck_atom_Å": 4.14, "most_kinetic_energy_of_another_atom_eV": 6.0, "stored_energy_eV": 11.38, "fs": 523, "steps": 203, "drift_in_energy_as_percent_of_the_kick": -0.3}, {"kick_eV": 42.8, "outcome": "no damage: the crystal healed, after 2 Ga atoms had changed places", "farthest_move_of_the_struck_atom_Å": 4.28, "most_kinetic_energy_of_another_atom_eV": 6.5, "fs": 513, "steps": 200, "drift_in_energy_as_percent_of_the_kick": -0.1}, {"kick_eV": 51.4, "outcome": "no damage: the crystal healed as it was relaxed, after 2 Ga atoms had changed places", "farthest_move_of_the_struck_atom_Å": 5.25, "most_kinetic_energy_of_another_atom_eV": 8.6, "fs": 766, "steps": 274, "drift_in_energy_as_percent_of_the_kick": -0.2}, {"kick_eV": 61.6, "outcome": "no damage: the crystal healed, after 3 Ga atoms had changed places", "farthest_move_of_the_struck_atom_Å": 5.29, "most_kinetic_energy_of_another_atom_eV": 10.8, "fs": 606, "steps": 245, "drift_in_energy_as_percent_of_the_kick": -0.2}, {"kick_eV": 74.0, "outcome": "no damage: the crystal healed", "farthest_move_of_the_struck_atom_Å": 5.69, "most_kinetic_energy_of_another_atom_eV": 12.8, "fs": 630, "steps": 275, "drift_in_energy_as_percent_of_the_kick": -0.2}, {"kick_eV": 88.7, "outcome": "no damage: the crystal healed, after 2 Ga atoms had changed places", "farthest_move_of_the_struck_atom_Å": 6.81, "most_kinetic_energy_of_another_atom_eV": 14.3, "fs": 1048, "steps": 407, "drift_in_energy_as_percent_of_the_kick": -0.3}, {"kick_eV": 97.2, "outcome": "no damage: the crystal healed, after 3 Ga and 2 N atoms had changed places", "farthest_move_of_the_struck_atom_Å": 7.98, "most_kinetic_energy_of_another_atom_eV": 14.7, "fs": 508, "steps": 265, "drift_in_energy_as_percent_of_the_kick": -0.2}, {"kick_eV": 106.0, "outcome": "damage (empty sites: 1 Ga; atoms between sites or sharing one: 1 Ga)", "farthest_move_of_the_struck_atom_Å": 8.88, "most_kinetic_energy_of_another_atom_eV": 14.7, "stored_energy_eV": 11.94, "fs": 962, "steps": 415, "drift_in_energy_as_percent_of_the_kick": -0.3}], "course_of_the_weakest_damaging_kick_in_r²SCAN": {"kick_eV": 39.1, "columns": ["fs", "the struck atom's distance from its site, Å", "its kinetic energy, eV", "the cell's potential energy, eV"], "rows": [[5.41, 0.56, 36.22, 2.74], [7.59, 0.77, 33.79, 4.63], [12.13, 1.19, 29.13, 7.03], [17.01, 1.61, 24.37, 11.09], [26.68, 2.3, 15.79, 15.62], [38.51, 2.98, 10.94, 17.99], [58.28, 3.58, 1.85, 23.74], [88.61, 3.88, 0.81, 28.42], [128.42, 3.97, 0.02, 27.11], [194.27, 3.63, 0.08, 22.6], [290.93, 4.01, 0.01, 22.51], [436.53, 4.12, 0.15, 19.7]], "highest_potential_energy": {"eV": 29.54, "as_percent_of_the_kick": 76, "fs": 98.3, "the_struck_atom's_distance_from_its_site_Å": 3.95}, "most_kinetic_energy_of_another_atom": {"element": "Ga", "eV": 6.02, "fs": 31.5}, "closest_approaches_Å": {"Ga–Ga": 1.74, "Ga–N": 1.49, "N–N": 2.4}, "error_of_the_PAW_files_for_two_free_atoms_that_close_as_percent_of_the_kick": {"Ga–Ga": 0.9, "Ga–N": 0.3}}, "what_it_leaves_in_r²SCAN": {"kick_eV": 39.1, "the_struck_atom_ends": "between sites, 4.3 Å from its start", "empty_sites": [{"element": "Ga", "from_the_struck_atom's_site_Å": 0.0}], "atoms_out_of_place": 1, "those_atoms": [{"atom": "the struck Ga (number 0)", "moved_Å": 4.31, "nearest_site": "N", "from_that_site_Å": 1.93, "from_the_nearest_empty_site_or_its_periodic_image_Å": 4.31, "neighbours_Å": [["N", 1.89], ["N", 1.91], ["N", 1.91], ["Ga", 2.44], ["Ga", 2.48], ["Ga", 2.48], ["Ga", 2.54], ["Ga", 2.55]]}], "atoms_that_took_a_like_atom's_site": 0, "stored_energy_eV": 11.38, "stored_as_percent_of_the_kick": 29}, "energies_by_method": {"about": "Single points in VASP, without spin, on the r²SCAN structures from the kick of 39.1 eV, each less the perfect cell's energy in the same method. They show how far the methods agree on the energies behind the threshold, and aren't thresholds themselves.", "potential_energy_of_its_highest_frame": {"r²SCAN": {"eV": 29.54}, "PBEsol": {"eV": 27.5, "percent_over_r²SCAN": -6.9}, "RPBE": {"eV": 27.97, "percent_over_r²SCAN": -5.3}, "HSE06": {"eV": 29.92, "percent_over_r²SCAN": 1.3}, "with_other_settings": {"r²SCAN on four k-points": {"eV": 29.51, "percent_over_r²SCAN": -0.1}, "r²SCAN at 900 eV, with the PAW files Ga_d_GW, N_h_GW": {"eV": 29.51, "percent_over_r²SCAN": -0.1}}, "the_methods_agree_on_its_sign": true}, "energy_stored_in_the_relaxed_damage": {"r²SCAN": {"eV": 11.38}, "PBEsol": {"eV": 10.7, "percent_over_r²SCAN": -6.0}, "RPBE": {"eV": 11.02, "percent_over_r²SCAN": -3.2}, "HSE06": {"eV": 11.38, "percent_over_r²SCAN": 0.0}, "with_other_settings": {"r²SCAN on four k-points": {"eV": 11.37, "percent_over_r²SCAN": -0.1}, "r²SCAN at 900 eV, with the PAW files Ga_d_GW, N_h_GW": {"eV": 11.31, "percent_over_r²SCAN": -0.6}}, "the_methods_agree_on_its_sign": true}, "spin": "In r²SCAN, a start from parallel moments on the atoms around the damage finds no lower state with spin."}, "projectiles_from_r²SCAN's_threshold_for_any_damage": {"about": "The least energy with which each could hand a free atom of this element 37.4 eV, in one head-on collision. These aren't a real ion's thresholds: it loses energy on its way in and pushes on several atoms at once, but in a compound can hand on more by way of another element's atom.", "ions_eV": {"H": 666.0, "He": 182.0, "B": 80.5, "F": 55.6, "Ar": 40.4, "As": 37.4, "Xe": 41.3}, "electron_keV": 704.0}, "repeats": [{"method": "PBEsol in place of r²SCAN, at its own lattice constants", "about": "Its search began at the main one's two deciding kicks, and has the same steps of 9.5%, so a smaller change may not show. Even two runs of one kick with the same settings can end differently, as tiny differences grow, so a change needn't come from what was altered.", "threshold_for_any_lasting_damage_eV": 37.4, "percent_over_the_main_one": 0, "kicks_that_left_no_damage_eV": [35.7], "kicks_that_left_damage_eV": [39.1]}], "structures": {"about": "Lengths are in Å, positions are Cartesian, and atoms are counted from 0.", "primitive_cell": {"symbols": ["Ga", "Ga", "N", "N"], "cell": [[3.1878, 0.0, 0.0], [-1.5939, 2.7608, 0.0], [0.0, 0.0, 5.1916]], "positions": [[0.0, 1.8405, 0.0001], [1.5939, 0.9203, 2.5959], [0.0, 1.8405, 1.956], [1.5939, 0.9203, 4.5518]]}, "struck_atom_of_the_primitive_cell": 0, "supercell_in_primitive_vectors": [[3, 3, -2], [-3, -3, -2], [1, 5, 0]], "struck_atom_of_the_supercell": {"number": 0, "starts_at": [-3.187, -3.683, -10.383]}, "supercell_after_the_kick_of_39.1_eV": {"symbols": ["Ga", "Ga", "N", "N", "Ga", "Ga", "N", "N", "Ga", "Ga", "N", "N", "Ga", "Ga", "N", "N", "Ga", "Ga", "N", "N", "Ga", "Ga", "N", "N", "Ga", "Ga", "N", "N", "Ga", "Ga", "N", "N", "Ga", "Ga", "N", "N", "Ga", "Ga", "N", "N", "Ga", "Ga", "N", "N", "Ga", "Ga", "N", "N", "Ga", "Ga", "N", "N", "Ga", "Ga", "N", "N", "Ga", "Ga", "N", "N", "Ga", "Ga", "N", "N", "Ga", "Ga", "N", "N", "Ga", "Ga", "N", "N", "Ga", "Ga", "N", "N", "Ga", "Ga", "N", "N", "Ga", "Ga", "N", "N", "Ga", "Ga", "N", "N", "Ga", "Ga", "N", "N", "Ga", "Ga", "N", "N", "Ga", "Ga", "N", "N", "Ga", "Ga", "N", "N", "Ga", "Ga", "N", "N", "Ga", "Ga", "N", "N", "Ga", "Ga", "N", "N", "Ga", "Ga", "N", "N", "Ga", "Ga", "N", "N", "Ga", "Ga", "N", "N", "Ga", "Ga", "N", "N", "Ga", "Ga", "N", "N", "Ga", "Ga", "N", "N", "Ga", "Ga", "N", "N", "Ga", "Ga", "N", "N", "Ga", "Ga", "N", "N", "Ga", "Ga", "N", "N", "Ga", "Ga", "N", "N", "Ga", "Ga", "N", "N", "Ga", "Ga", "N", "N", "Ga", "Ga", "N", "N", "Ga", "Ga", "N", "N", "Ga", "Ga", "N", "N", "Ga", "Ga", "N", "N", "Ga", "Ga", "N", "N", "Ga", "Ga", "N", "N"], "cell": [[4.7818, 8.2823, -10.3832], [-4.7818, -8.2823, -10.3832], [-4.7818, 13.8038, 0.0]], "positions": [[-4.75, -2.77, -14.3], [-1.63, -4.58, -7.84], [-3.19, -3.68, -8.24], [-1.57, -4.62, -5.82], [-4.75, -0.95, -10.34], [-3.19, -1.88, -7.8], [-4.79, -0.92, -8.4], [-3.19, -1.81, -5.8], [-6.38, 1.84, -10.38], [-4.78, 0.9, -7.77], [-6.37, 1.84, -8.42], [-4.79, 0.91, -5.82], [-7.97, 4.61, -10.38], [-6.38, 3.68, -7.8], [-7.97, 4.6, -8.43], [-6.39, 3.67, -5.84], [-1.57, -0.91, -15.57], [0.05, -1.84, -12.95], [-1.53, -0.91, -13.63], [0.01, -1.83, -11.01], [-1.6, -0.93, -10.33], [-0.01, -1.85, -7.78], [-1.58, -0.91, -8.39], [0.0, -1.84, -5.82], [-1.6, -0.93, -5.18], [-0.01, -1.83, -2.59], [-1.6, -0.92, -3.22], [0.0, -1.84, -0.64], [-3.16, 1.87, -15.57], [-1.57, 0.93, -12.95], [-3.18, 1.82, -13.61], [-1.57, 0.94, -11.01], [-3.19, 1.8, -10.4], [-1.6, 0.91, -7.78], [-3.19, 1.81, -8.44], [-1.59, 0.93, -5.82], [-3.2, 1.8, -5.18], [-1.59, 0.9, -2.56], [-3.17, 1.85, -3.22], [-1.6, 0.88, -0.62], [-4.79, 4.59, -10.4], [-3.22, 3.65, -7.85], [-4.79, 4.59, -8.44], [-3.26, 3.63, -5.88], [-4.81, 4.6, -5.21], [-3.2, 3.67, -2.57], [-4.75, 4.61, -3.25], [-3.2, 3.71, -0.65], [-6.39, 7.4, -10.39], [-4.79, 6.44, -7.81], [-6.37, 7.35, -8.43], [-4.77, 6.43, -5.84], [0.0, 1.85, -15.58], [1.59, 0.92, -12.98], [0.0, 1.84, -13.62], [1.59, 0.92, -11.02], [0.0, 1.85, -10.39], [1.6, 0.92, -7.8], [0.0, 1.85, -8.42], [1.59, 0.93, -5.84], [0.01, 1.83, -5.18], [1.62, 0.89, -2.57], [0.02, 1.79, -3.24], [1.59, 0.91, -0.63], [0.01, 1.84, 0.05], [1.61, 0.93, 2.6], [0.0, 1.82, 1.99], [1.59, 0.92, 4.56], [-1.59, 4.61, -15.56], [0.01, 3.68, -12.99], [-1.6, 4.6, -13.6], [0.0, 3.69, -11.02], [-1.6, 4.59, -10.4], [0.0, 3.68, -7.82], [-1.6, 4.59, -8.42], [0.01, 3.71, -5.82], [-1.72, 4.54, -5.37], [0.06, 3.48, -2.37], [-1.55, 4.67, -3.28], [-0.12, 3.59, -0.59], [-3.18, 7.36, -15.56], [-1.6, 6.44, -12.96], [-3.19, 7.37, -13.61], [-1.6, 6.44, -11.0], [-3.21, 7.37, -10.4], [-1.61, 6.45, -7.84], [-3.19, 7.37, -8.43], [-1.59, 6.44, -5.85], [-3.21, 7.37, -5.2], [-1.76, 6.55, -2.45], [-3.25, 7.4, -3.24], [-1.62, 6.45, -0.58], [-4.72, 10.13, -15.58], [-3.18, 9.21, -12.95], [-4.77, 10.14, -13.64], [-3.16, 9.22, -11.01], [-4.83, 10.11, -10.38], [-3.2, 9.22, -7.8], [-4.78, 10.13, -8.42], [-3.18, 9.2, -5.84], [-4.79, 10.12, -5.2], [-3.21, 9.24, -2.59], [-4.79, 10.14, -3.23], [-3.19, 9.2, -0.64], [1.6, 4.6, -15.65], [3.18, 3.68, -13.0], [1.59, 4.6, -13.64], [3.18, 3.68, -11.03], [1.59, 4.6, -10.39], [3.23, 3.66, -7.84], [1.61, 4.59, -8.42], [3.29, 3.63, -5.88], [1.75, 4.52, -5.35], [3.28, 3.63, -2.53], [1.57, 4.62, -3.27], [3.32, 3.6, -0.7], [0.0, 7.35, -15.56], [1.59, 6.43, -12.99], [0.0, 7.37, -13.59], [1.58, 6.43, -11.02], [0.0, 7.37, -10.39], [1.6, 6.44, -7.82], [0.0, 7.37, -8.41], [1.57, 6.43, -5.82], [-0.02, 7.51, -5.37], [1.81, 6.5, -2.37], [-0.03, 7.31, -3.29], [1.61, 6.59, -0.59], [-1.58, 10.12, -15.56], [0.0, 9.2, -12.96], [-1.58, 10.13, -13.61], [0.02, 9.21, -11.01], [-1.59, 10.14, -10.4], [0.01, 9.25, -7.85], [-1.6, 10.14, -8.44], [0.0, 9.3, -5.88], [-1.62, 10.16, -5.2], [0.0, 9.22, -2.57], [-1.59, 10.1, -3.25], [-0.03, 9.2, -0.65], [-3.19, 12.89, -15.58], [-1.58, 11.97, -12.98], [-3.16, 12.89, -13.63], [-1.59, 11.98, -11.03], [-3.19, 12.88, -10.38], [-1.6, 11.98, -7.8], [-3.19, 12.89, -8.43], [-1.6, 11.99, -5.84], [-3.2, 12.89, -5.2], [-1.59, 11.96, -2.59], [-3.18, 12.87, -3.24], [-1.6, 11.95, -0.64], [3.18, 7.35, -10.38], [4.79, 6.44, -7.8], [3.18, 7.35, -8.42], [4.78, 6.44, -5.84], [1.62, 10.14, -10.4], [3.2, 9.2, -7.78], [1.61, 10.14, -8.44], [3.18, 9.19, -5.82], [0.0, 12.89, -10.38], [1.61, 11.97, -7.78], [0.01, 12.88, -8.43], [1.59, 11.97, -5.82], [0.01, 12.88, -5.18], [1.6, 11.96, -2.58], [0.0, 12.87, -3.23], [1.59, 11.94, -0.63], [-1.59, 15.65, -15.58], [-0.04, 14.73, -12.98], [-1.61, 15.64, -13.62], [0.0, 14.73, -11.03], [-1.6, 15.64, -10.4], [0.01, 14.71, -7.79], [-1.58, 15.63, -8.44], [0.02, 14.71, -5.83], [-1.57, 15.6, -5.19], [0.01, 14.72, -2.58], [-1.59, 15.63, -3.26], [0.01, 14.69, -0.63], [3.23, 12.87, -10.35], [4.82, 11.98, -7.81], [3.18, 12.89, -8.4], [4.75, 11.95, -5.81], [1.57, 15.66, -10.34], [3.2, 14.71, -7.77], [1.59, 15.65, -8.4], [3.18, 14.73, -5.81], [0.0, 18.41, -10.4], [1.61, 17.48, -7.78], [0.02, 18.41, -8.44], [1.62, 17.48, -5.83]]}}, "notes_on_the_results": {"doubts": ["The damage at 39.1 eV lies in a narrow window, since the next stronger kick that was tried, 42.8 eV, left none."]}, "run_times": ["r²SCAN relaxation of the crystal's own cell in VASP (4 atoms): 282 s on 16 vCPUs (AMD EPYC).", "r²SCAN relaxation in VASP (192 atoms): 1,568 s on 32 vCPUs (AMD EPYC).", "a leg of a r²SCAN trajectory in VASP, 55 runs (192 atoms): 891 to 7,474 s each on 32 vCPUs (AMD EPYC, Intel Xeon).", "r²SCAN relaxation after a trajectory, in VASP, 3 runs (192 atoms): 1,116 to 3,665 s each on 32 vCPUs (AMD EPYC, Intel Xeon).", "single points in VASP (r²SCAN, PBEsol, RPBE), 3 runs (192 atoms): 350 to 451 s each on 32 vCPUs (Intel Xeon).", "single point in VASP (r²SCAN), 7 runs (192 atoms): 601 to 1,922 s each on 32 vCPUs (AMD EPYC).", "single points in VASP (r²SCAN, HSE06), 3 runs (192 atoms): 2,981 to 4,350 s each on 32 vCPUs (AMD EPYC, Intel Xeon).", "r²SCAN single point in VASP, with Bader's charges by critic2 (192 atoms): 369 s on 32 vCPUs (AMD EPYC).", "PBEsol relaxation of the crystal's own cell in VASP (4 atoms): 25 s on 16 vCPUs (Intel Xeon).", "PBEsol relaxation in VASP (192 atoms): 653 s on 32 vCPUs (AMD EPYC).", "a leg of a PBEsol trajectory in VASP, 3 runs (192 atoms): 4,313 to 7,245 s each on 32 vCPUs (AMD EPYC, Intel Xeon).", "PBEsol relaxation after a trajectory, in VASP (192 atoms): 1,307 s on 32 vCPUs (Intel Xeon)."]}